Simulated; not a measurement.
{"formula": "YCoC2", "space_group": "Amm2", "property": "relaxed structure and formation energy", "method": {"name": "r²SCAN", "program": "dft", "known_error": "On alloys and other crystals with few anions or none in our tests, it missed measured formation enthalpies by 0.05 eV per atom and volumes by 1.5% on average. Its competing phases and elements may have used any of our builds. Put on one zero, their energies agreed within 0.13 meV per atom in nine of ten, but about one magnetic run in fifty ended in another state."}, "notes": ["A learned potential took the relaxation's first steps, and DFT finished it. No distortion of lower symmetry was looked for, except any that an order of spins or orbitals brings, so the crystal may be unstable against one.", "The hull is built from a list of measured and predicted phases of these elements, in the same method. Most of those were relaxed by a learned potential and then loosely by DFT, which in a few left the potential's cell as it was.", "In our tests the cohesive energies of 22 transition metals missed by 0.4 eV per atom on average, and a compound carries its elements' errors in proportion.", "The states at the Fermi level are averaged over about 0.1 eV.", "The formation energy is relative to hcp Y (ferromagnetic in r²SCAN, unlike the real metal; the moments lower that metal by about 40 meV per Y atom), ferromagnetic fcc Co (lower in r²SCAN than its usual form) and graphite.", "r²SCAN puts the magnetic metals Cr, Fe and Co too low in energy beside many of their compounds, so one that has been made can seem unstable, most of all where that element is among its competing phases. In our tests, the formation energies of CoSb, Co₂P, Zr₂Co, HfCo₂, FeGe, FeSi and Cr₃Si lay about 0.1 to 0.2 eV per atom above measured ones, but those of Pt's alloys with Cr or Fe (CrPt₃, FePt, FePt₃ and Fe₃Pt) lay about as far below."], "values": {"formation_energy_eV_per_atom": -0.382, "energy_above_hull_meV_per_atom": 5, "cohesive_energy_eV_per_atom": 6.4, "band_gap_eV": 0.0, "states_at_fermi_level_per_eV_per_atom": 0.35, "unenhanced_sommerfeld_coefficient_mJ_per_K2_per_mol_of_atoms": 0.83, "density_g_per_cm3": 5.98, "volume_Å3_per_atom": 11.93, "magnetic_order": "none", "dimensions_of_bonding": 3, "is_polar": true, "nearest_neighbours_Å": {"C–C": 1.38, "Co–C": 1.92, "Y–C": 2.63}, "neighbours": {"Y": "8 C (4 at 2.63 and 4 at 2.65 Å) and 6 Co (2 at 2.91 and 4 at 2.95 Å)", "Co": "4 C (2 at 1.92 and 2 at 1.96 Å) and 6 Y (2 at 2.91 and 4 at 2.95 Å)", "C": "1 C at 1.38 Å, 2 Co at 1.92 and 1.96 Å and 4 Y (2 at 2.63 and 2 at 2.65 Å)"}, "shortest_distances_of_other_pairs_Å": {"Y–Y": 3.58, "Co–Co": 3.58}, "lowest_mixture_of_other_formulas": [{"formula": "Y2CoC4", "space_group": "Ibam", "share_of_atoms": 0.875, "formation_energy_eV_per_atom": -0.369, "structure_is_by_analogy": true}, {"formula": "Co", "share_of_atoms": 0.125}], "energy_above_that_mixture_meV_per_atom": -59}, "structure": {"cell": {"a": 3.582, "b": 4.473, "c": 5.958}, "sites": [["Y", "2a", 0, 0, 0], ["Co", "2b", 0.5, 0, 0.3847], ["C", "4e", 0.5, 0.1538, 0.6932]], "relaxed_in": "r²SCAN", "before_relaxation": {"source": "a calculated one from the Materials Project", "space_group": "Amm2", "cell": {"a": 3.575, "b": 4.478, "c": 5.964}, "sites": [["Y", "2a", 0, 0, 0], ["Co", "2b", 0.5, 0, 0.3842], ["C", "4e", 0.5, 0.1538, 0.6933]]}}, "notes_on_the_results": {"notes": ["Through its 8 C, Y shares faces with 2 Y, edges with 4 Y and 8 Co, and corners with 8 Y. Through its 4 C, Co shares edges with 8 Y, and corners with 4 Co (Co–C–Co 147°).", "The crystal lies 5 meV per atom above another structure of this formula, one built by analogy with a form of SmCoC₂, in space group Cc. That structure has a formation energy of −0.387 eV per atom and 12.0 Å³ per atom, and is listed with 8 atoms in its primitive cell. On its own mesh of k-points, that structure's gap is zero in r²SCAN.", "The relaxed crystal is itself among the listed phases, one from the Materials Project, and the Materials Project or the COD lists a sample in its space group.", "No lower state came from starting with parallel or opposed spins."]}, "run_times": {"relaxation_and_ground_state": ["r²SCAN single point, 11 runs: from 4 s (4 atoms, 720 k-points, light settings) to 17 s (8 atoms, 320 k-points, spin-polarised, light settings) on 4 vCPUs, summing to 1.9 min.", "r²SCAN relaxation (4 atoms, 800 k-points, 6 steps): 10 s on 4 vCPUs (AMD EPYC).", "r²SCAN relaxation (4 atoms, 4,500 k-points, 5 steps): 15 s on 16 vCPUs (AMD EPYC).", "r²SCAN single point with band energies (4 atoms, 972 k-points, bands at 662 k-points): 24 s on 4 vCPUs (Intel Xeon).", "Together these used 14 vCPU-minutes."]}}